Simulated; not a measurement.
{"formula": "MgSc2Br6", "space_group": "C2/m", "property": "a calculation that gave no result", "of": {"calculation": "magnetocrystalline anisotropy", "settings": {"functional": "r2SCAN", "self-consistent": false}}, "method": {"name": "magnetocrystalline anisotropy, for the crystal as relaxed in r²SCAN+rVV10", "program": "dft"}, "notes": ["The remaining notes are on the crystal's structure and ground state.", "Without a U, the gap in r²SCAN+rVV10 of a compound with moments on an open d shell can be several times too narrow.", "r²SCAN+rVV10 can choose the wrong magnetic order, or give one to a crystal that really has none."], "caution": "The crystal's structure or ground state is in some doubt; see the notes after the results.", "structure": {"cell": {"a": 14.5, "b": 3.752, "c": 9.26, "beta": 108.41}, "sites": [["Mg", "2a", 0, 0, 0], ["Sc", "4i", 0.317, 0, 0.639], ["Br", "4i", 0.0367, 0, 0.3028], ["Br", "4i", 0.3172, 0, 0.3462], ["Br", "4i", 0.3654, 0, 0.9616]], "relaxed_in": "r²SCAN+rVV10", "starting_structure": "a calculated one from the Alexandria database"}, "ground_state": {"method": "r²SCAN+rVV10", "program": "dft", "energy_above_hull_meV_per_atom": 9, "magnetic_order": "antiferromagnetic", "kind_of_order_is_decided_in_this_method": false}, "notes_on_the_results": {"notes": ["The anisotropy is not settled, since second variation couldn't be solved, and self-consistent runs alone aren't made for an order of so low a symmetry. The finest k-mesh has 40 points, with a smearing of 0.05 eV.", "The remaining notes are on the crystal's structure and ground state.", "The magnetic order is undecided, since the lowest states are too close to rank with confidence."]}, "run_times": {"this_calculation": ["r²SCAN single point with force-theorem magnetic anisotropy, stopped by an error (18 atoms, 40 k-points, spin-polarised): 76 s on 16 vCPUs (Intel Xeon).", "r²SCAN single point (18 atoms, 40 k-points, spin-polarised): 34 s on 16 vCPUs (Intel Xeon).", "pymatgen, Ewald sums of magnetic dipoles: 1 s on 4 vCPUs (AMD EPYC).", "Together these used 29 vCPU-minutes."]}}